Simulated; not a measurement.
{"formula": "C13H8N2O5", "space_group": "Fdd2", "property": "electric field gradients and quadrupole couplings", "method": {"name": "r²SCAN+rVV10", "program": "dft", "known_error": "In our tests on 74 crystals, 83 quadrupole couplings of various elements lay typically 10% from the measured ones, and within 25% four times in five, though small ones can be far off."}, "notes": ["The gradients are for atoms at rest. Vzz is the tensor's principal value of largest size. A coupling is the size of eQVzz/h, for the isotope's tabulated quadrupole moment Q (Stone, IAEA, INDC(NDS)-0833, 2021). A site's number counts its element's sites in the structure's order.", "Our tests had no ²H, and no ¹⁴N in a molecule. Where water or a CH₃, NH₃ or NH₄ group turns, a measured coupling is an average, and can be far smaller.", "The remaining notes are on the crystal's structure and ground state.", "In a crystal of molecules, the gap in r²SCAN+rVV10 was typically 35 to 45% narrower than by G₀W₀ in our tests."], "values": {"sites": {"C1": {"Vzz_1e21_V_per_m2": 4.75, "asymmetry": 0.12}, "C2": {"Vzz_1e21_V_per_m2": -3.27, "asymmetry": 0.51}, "C3": {"Vzz_1e21_V_per_m2": 3.37, "asymmetry": 0.29}, "C4": {"Vzz_1e21_V_per_m2": 3.27, "asymmetry": 0.25}, "C5": {"Vzz_1e21_V_per_m2": 2.77, "asymmetry": 0.36}, "C6": {"Vzz_1e21_V_per_m2": 3.37, "asymmetry": 0.14}, "C7": {"Vzz_1e21_V_per_m2": 3.4, "asymmetry": 0.13}, "H1": {"Vzz_1e21_V_per_m2": 2.85, "asymmetry": 0.04, "isotope": "2H", "quadrupole_coupling_size_MHz": 0.197, "highest_NQR_line_MHz": 0.15}, "H2": {"Vzz_1e21_V_per_m2": 2.88, "asymmetry": 0.03, "isotope": "2H", "quadrupole_coupling_size_MHz": 0.199, "highest_NQR_line_MHz": 0.151}, "H3": {"Vzz_1e21_V_per_m2": 2.86, "asymmetry": 0.07, "isotope": "2H", "quadrupole_coupling_size_MHz": 0.197, "highest_NQR_line_MHz": 0.151}, "H4": {"Vzz_1e21_V_per_m2": 2.84, "asymmetry": 0.04, "isotope": "2H", "quadrupole_coupling_size_MHz": 0.196, "highest_NQR_line_MHz": 0.149}, "O1": {"Vzz_1e21_V_per_m2": -18.4, "asymmetry": 0.29, "isotope": "17O", "quadrupole_coupling_size_MHz": 11.4, "highest_NQR_line_MHz": 3.36}, "O2": {"Vzz_1e21_V_per_m2": -22.5, "asymmetry": 0.63, "isotope": "17O", "quadrupole_coupling_size_MHz": 13.9, "highest_NQR_line_MHz": 3.91}, "O3": {"Vzz_1e21_V_per_m2": -22.4, "asymmetry": 0.64, "isotope": "17O", "quadrupole_coupling_size_MHz": 13.9, "highest_NQR_line_MHz": 3.9}, "N": {"Vzz_1e21_V_per_m2": -2.52, "asymmetry": 0.02, "Vzz_axis": "at 62° to its shortest bond (to O)", "isotope": "14N", "quadrupole_coupling_size_MHz": 1.24, "highest_NQR_line_MHz": 0.94}}}, "structure": {"cell": {"a": 12.626, "b": 30.097, "c": 6.008}, "sites": [["C", "8a", 0, 0, 0], ["C", "16b", -0.0038, 0.1833, 0.5656], ["C", "16b", 0.0287, 0.1694, 0.3557], ["C", "16b", 0.0471, 0.2167, 0.6827], ["C", "16b", 0.0841, 0.4753, 0.6218], ["C", "16b", 0.118, 0.4881, 0.8337], ["C", "16b", 0.1144, 0.1906, 0.26], ["H", "16b", -0.0116, 0.1425, 0.2713], ["H", "16b", 0.0204, 0.2258, 0.8472], ["H", "16b", 0.0806, 0.0154, 0.4202], ["H", "16b", 0.1079, 0.4307, 0.3467], ["O", "8a", 0, 0, 0.7961], ["O", "16b", 0.1144, 0.3297, 0.365], ["O", "16b", 0.1052, 0.1155, 0.8094], ["N", "16b", 0.0938, 0.3389, 0.1709]], "relaxed_in": "r²SCAN+rVV10", "starting_structure": "a measured one from the Crystallography Open Database"}, "ground_state": {"method": "r²SCAN+rVV10", "program": "dft", "energy_above_hull_meV_per_atom": 473, "magnetic_order": "none"}, "notes_on_the_results": {"notes": ["Among the atoms of N, Vzz lies along 4 different directions.", "By Löwdin's projections, N's p orbital along the axis of Vzz holds 1.13 electrons, and the two across it 1.05 each on average. These counts move charge from anions to cations, so they compare only between sites with like neighbours, and to about 0.03 electron. In our tests an imbalance of under 0.2 electron followed the gradient poorly.", "The remaining notes are on the crystal's structure and ground state.", "Its volume ends 6% smaller than in the measured structure from which it began. The calculation leaves out thermal and zero-point expansion."]}, "run_times": {"this_property": ["r²SCAN+rVV10 single point with electric field gradients (56 atoms, 80 k-points): 27 s on 16 vCPUs (Intel Xeon).", "r²SCAN+rVV10 single point (56 atoms, 80 k-points): 45 s on 16 vCPUs (Intel Xeon).", "Together these used 19 vCPU-minutes."]}}